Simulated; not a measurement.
{"material": "YPd₃ on GaAs(001)", "family": "metallic compounds on III–V and II–VI semiconductors", "design": {"semiconductor": "GaAs", "face": "(001)", "contact": "YPd3"}, "name": "YPd₃ on GaAs(001)", "semiconductor": "GaAs", "semiconductor_face": "(001)", "contact": "YPd3", "contact_structure": "relaxed from COD 1522384", "contact_space_group": "Pm-3m", "spin": "none, so any magnetic order is left out", "terminating_element": null, "segregated_element": null, "method": "Periodic cells of alternating semiconductor and contact, each with two interfaces and its own orientation of the contact, which takes the strain. The learned potential PET-MAD chose each cell's endings and arrangement. Our DFT code then relaxed all but the semiconductor's middle in r²SCAN (PAW, 480 eV). A barrier joins r²SCAN's Fermi level to the bulk's HSE06 band edges through the electrostatic potential in that middle, with spin–orbit coupling in the valence edge. It and the interface energy are means of the cell's two interfaces. The interface energy is against the bulk semiconductor and the strained contact, whose strain energy is the learned potential's, at the chemical potentials given, which are in the middle of any range that is left free, and against the pure element for any added atoms. That with no reservoir has each cell at the potentials that favour it least, of those that the two crystals allow. A relaxation has settled once its forces are under 0.12 eV/Å and the next step promises under 0.03 eV, or once they are under 0.35 eV/Å and two steps have gained under 0.03 eV.", "check_against_measurements": {"summary": "This method failed its comparison with measurements on such contacts. Against 47 published barriers of cleanly laid contacts on III–V crystals, nearly all pure metals and two on an antimony-covered face, it was 0.30 eV off (root mean square), and 0.19 eV too low on average. The difference between two contacts on one crystal was 0.22 eV off, which is worse than the 0.17 eV of predicting none, though the difference between two semiconductors under one metal did beat that. These compounds, the ordered alloys and interface energies are unchecked. So these values are this method's, and aren't known to be a real contact's.", "properties": {}}, "notes": ["with one cell, the barrier is that of the arrangement found, and another search could give a different one", "arsenic's chemical potential is against its layers as r²SCAN relaxed them, which lie much further apart than in grey arsenic", "every interface is clean and at 0 K; the search lets the outer 3 to 4 Å of each crystal mix, which for a reactive metal can take up most or all of the contact, as that may be only 11 Å thick", "the search is short and can miss the lowest arrangement, and the barriers have no image lowering or band bending", "the k-mesh is shifted to leave out the zone's centre, so states at a band's very edge aren't sampled; a negative barrier means that the Fermi level lies in the band, and its size is rough", "VASP supplied the band edges' small steps from the k-mesh to the true extrema, and the spin–orbit shift"], "caution": "Some of these results are doubtful; see the notes after them.", "electron_barrier_eV": 0.73, "hole_barrier_eV": 0.5, "hse06_band_gap_eV": 1.23, "interface_energy_J_per_m2": 0.24, "interface_energy_with_no_reservoir_J_per_m2": 1.2, "values_are": "means over the cells", "cells_without_a_result": 0, "barrier_standard_error_eV": 0.14, "barrier_standard_error_is": "from the 0.14 eV by which such a contact's cells usually scatter", "chemical_potentials_against_the_elements_eV": {"Ga": -0.45, "As": -0.45, "Y": -1.81, "Pd": -0.6}, "cells": [{"contact_face": "(100)", "contact_strains_percent": [-2.1, -2.1], "area_angstrom2": 64.3, "formula": "As37Ga32Pd39Y16", "electron_barrier_eV": 0.73, "hole_barrier_eV": 0.5, "interface_energy_J_per_m2": 0.24, "k_mesh": [4, 4, 1], "largest_force_eV_per_angstrom": 0.095, "relaxation_settled": true, "thickest_mixed_layer_angstrom": 1.3, "contact_atoms": 55, "contact_atoms_over_3.6_angstrom_from_the_semiconductors": 35, "structure_from_the_learned_potential": {"lattice_angstrom": [[8.019, 0.0, 0.0], [0.0, 8.019, 0.0], [-0.34, 0.186, 39.648]], "species": ["Pd", "Pd", "Pd", "Pd", "Pd", "Pd", "Pd", "Pd", "As", "Pd", "Pd", "Pd", "Y", "Y", "Y", "Y", "As", "As", "As", "As", "Ga", "Ga", "Ga", "Ga", "As", "As", "As", "As", "Ga", "Ga", "Ga", "Ga", "As", "As", "As", "As", "Ga", "Ga", "Ga", "Ga", "As", "As", "As", "As", "Ga", "Ga", "Ga", "Ga", "As", "As", "As", "As", "Ga", "Ga", "Ga", "Ga", "As", "As", "As", "As", "Ga", "Ga", "Ga", "Ga", "As", "As", "As", "As", "Ga", "Ga", "Ga", "Ga", "As", "As", "As", "As", "Ga", "Ga", "Ga", "Ga", "As", "As", "As", "As", "Y", "Y", "Y", "Y", "Pd", "Pd", "Pd", "Pd", "Pd", "Pd", "Pd", "Pd", "Pd", "Pd", "Pd", "Pd", "Y", "Y", "Y", "Y", "Pd", "Pd", "Pd", "Pd", "Pd", "Pd", "Pd", "Pd", "Pd", "Pd", "Pd", "Pd", "Y", "Y", "Y", "Y", "Pd", "Pd", "Pd", "Pd"], "cartesian_positions_angstrom": [[-0.0, 3.749, -15.703], [0.0, 7.888, -15.675], [2.081, 5.816, -15.676], [5.941, 5.816, -15.667], [2.024, 1.81, -15.639], [5.995, 1.81, -15.637], [4.011, 7.827, -15.636], [4.011, 3.792, -15.635], [0.005, 5.811, -14.387], [-0.002, 1.835, -13.822], [4.005, 1.781, -13.797], [4.005, 5.788, -13.78], [6.012, 7.859, -13.114], [6.012, 3.838, -13.1], [2.004, 7.863, -13.105], [2.001, 3.841, -13.096], [8.019, 5.928, -11.527], [0.004, 1.901, -11.417], [4.013, 2.208, -11.417], [4.011, 6.222, -11.397], [1.963, 6.001, -9.952], [6.058, 6.001, -9.95], [6.015, 1.988, -9.948], [2.012, 1.991, -9.948], [2.0, 3.997, -8.521], [6.026, 3.996, -8.521], [2.0, 8.009, -8.52], [6.024, 8.009, -8.518], [4.012, 4.005, -7.1], [4.011, 8.006, -7.098], [0.002, 0.012, -7.086], [0.002, 4.014, -7.087], [4.011, 6.006, -5.678], [4.011, 1.997, -5.685], [8.02, 6.02, -5.677], [8.02, 2.011, -5.671], [6.015, 2.005, -4.253], [6.015, 6.015, -4.253], [2.005, 2.005, -4.253], [2.005, 6.015, -4.253], [6.015, 4.01, -2.835], [6.015, 0.0, -2.835], [2.005, 4.01, -2.835], [2.005, 0.0, -2.835], [0.0, 0.0, -1.418], [0.0, 4.01, -1.418], [4.01, 0.0, -1.418], [4.01, 4.01, -1.418], [0.0, 2.005, 0.0], [0.0, 6.015, 0.0], [4.01, 2.005, 0.0], [4.01, 6.015, 0.0], [2.005, 6.015, 1.418], [2.005, 2.005, 1.418], [6.015, 6.015, 1.418], [6.015, 2.005, 1.418], [2.005, 0.0, 2.835], [2.005, 4.01, 2.835], [6.015, 0.0, 2.835], [6.015, 4.01, 2.835], [4.01, 4.01, 4.253], [4.01, 0.0, 4.253], [8.019, 4.01, 4.253], [8.019, 0.0, 4.253], [4.009, 6.014, 5.676], [4.009, 2.004, 5.676], [8.019, 6.014, 5.675], [8.019, 2.004, 5.675], [6.014, 2.007, 7.091], [2.004, 2.007, 7.091], [6.014, 6.017, 7.09], [2.004, 6.017, 7.09], [1.987, 4.012, 8.515], [5.998, 0.0, 8.515], [5.998, 4.012, 8.515], [1.987, 8.02, 8.515], [3.988, 0.003, 9.942], [3.988, 4.013, 9.942], [7.999, 4.013, 9.945], [7.999, 0.003, 9.945], [4.147, 2.005, 11.405], [4.146, 6.015, 11.405], [0.137, 6.015, 11.408], [0.138, 2.006, 11.408], [5.707, 3.999, 13.147], [5.706, 8.008, 13.151], [1.695, 3.998, 13.169], [1.694, 8.008, 13.17], [3.652, 1.995, 13.775], [3.652, 6.004, 13.775], [7.655, 1.995, 13.777], [7.656, 6.004, 13.777], [3.668, 8.008, 15.605], [3.668, 4.0, 15.606], [7.676, 8.009, 15.607], [7.677, 4.0, 15.607], [1.659, 1.995, 15.611], [1.66, 6.005, 15.611], [5.669, 6.004, 15.615], [5.669, 1.996, 15.615], [5.676, 4.0, 17.701], [5.676, 8.008, 17.701], [1.665, 4.0, 17.7], [1.665, 8.008, 17.7], [7.68, 6.006, 17.716], [7.68, 1.996, 17.717], [3.669, 6.005, 17.717], [3.669, 1.995, 17.711], [7.68, 4.002, 19.797], [7.68, 8.006, 19.797], [3.671, 3.999, 19.787], [3.671, 8.009, 19.79], [5.678, 6.005, 19.796], [5.675, 1.994, 19.788], [1.664, 6.005, 19.796], [1.666, 1.994, 19.787], [5.665, 3.99, 21.878], [5.666, 8.017, 21.883], [1.676, 3.99, 21.877], [1.675, 8.017, 21.881], [7.679, 6.007, 21.883], [7.679, 1.991, 21.86], [3.671, 6.005, 21.864], [3.669, 1.994, 21.876]]}, "structure_relaxed_in_r2scan": {"lattice_angstrom": [[8.019, 0.0, 0.0], [0.0, 8.019, 0.0], [-0.35, 0.206, 39.618]], "species": ["Pd", "Pd", "Pd", "Pd", "Pd", "Pd", "Pd", "Pd", "As", "Pd", "Pd", "Pd", "Y", "Y", "Y", "Y", "As", "As", "As", "As", "Ga", "Ga", "Ga", "Ga", "As", "As", "As", "As", "Ga", "Ga", "Ga", "Ga", "As", "As", "As", "As", "Ga", "Ga", "Ga", "Ga", "As", "As", "As", "As", "Ga", "Ga", "Ga", "Ga", "As", "As", "As", "As", "Ga", "Ga", "Ga", "Ga", "As", "As", "As", "As", "Ga", "Ga", "Ga", "Ga", "As", "As", "As", "As", "Ga", "Ga", "Ga", "Ga", "As", "As", "As", "As", "Ga", "Ga", "Ga", "Ga", "As", "As", "As", "As", "Y", "Y", "Y", "Y", "Pd", "Pd", "Pd", "Pd", "Pd", "Pd", "Pd", "Pd", "Pd", "Pd", "Pd", "Pd", "Y", "Y", "Y", "Y", "Pd", "Pd", "Pd", "Pd", "Pd", "Pd", "Pd", "Pd", "Pd", "Pd", "Pd", "Pd", "Y", "Y", "Y", "Y", "Pd", "Pd", "Pd", "Pd"], "cartesian_positions_angstrom": [[-0.001, 3.699, -15.673], [-0.001, 7.901, -15.648], [2.108, 5.796, -15.634], [5.907, 5.796, -15.635], [2.031, 1.788, -15.606], [5.986, 1.788, -15.606], [4.008, 7.814, -15.599], [4.009, 3.765, -15.592], [-0.003, 5.791, -14.504], [-0.002, 1.811, -13.781], [4.008, 1.747, -13.743], [4.008, 5.762, -13.721], [6.025, 7.847, -13.186], [6.015, 3.801, -13.162], [1.993, 7.848, -13.183], [2.002, 3.801, -13.16], [8.021, 5.933, -11.556], [0.002, 1.942, -11.391], [4.012, 2.295, -11.382], [4.011, 6.287, -11.38], [1.97, 6.007, -9.976], [6.051, 6.006, -9.976], [6.008, 1.997, -9.95], [2.016, 1.998, -9.95], [1.995, 4.008, -8.524], [6.027, 4.007, -8.523], [1.997, 8.009, -8.525], [6.025, 8.008, -8.524], [4.011, 4.013, -7.11], [4.011, 8.007, -7.108], [0.001, 0.013, -7.095], [0.001, 4.021, -7.093], [4.01, 6.01, -5.675], [4.01, 2.001, -5.683], [8.02, 6.024, -5.672], [8.02, 2.014, -5.67], [6.015, 2.005, -4.253], [6.015, 6.015, -4.253], [2.005, 2.005, -4.253], [2.005, 6.015, -4.253], [6.015, 4.01, -2.835], [6.015, 0.0, -2.835], [2.005, 4.01, -2.835], [2.005, 0.0, -2.835], [0.0, 0.0, -1.418], [0.0, 4.01, -1.418], [4.01, 0.0, -1.418], [4.01, 4.01, -1.418], [0.0, 2.005, 0.0], [0.0, 6.015, 0.0], [4.01, 2.005, 0.0], [4.01, 6.015, 0.0], [2.005, 6.015, 1.418], [2.005, 2.005, 1.418], [6.015, 6.015, 1.418], [6.015, 2.005, 1.418], [2.005, 0.0, 2.835], [2.005, 4.01, 2.835], [6.015, 0.0, 2.835], [6.015, 4.01, 2.835], [4.01, 4.01, 4.253], [4.01, 0.0, 4.253], [8.019, 4.01, 4.253], [8.019, 0.0, 4.253], [4.024, 6.014, 5.677], [4.025, 2.005, 5.676], [8.034, 6.014, 5.675], [8.034, 2.005, 5.676], [6.035, 2.003, 7.105], [2.025, 2.003, 7.103], [6.035, 6.013, 7.102], [2.023, 6.013, 7.104], [2.018, 4.007, 8.528], [6.029, -0.003, 8.528], [6.029, 4.009, 8.527], [2.018, 8.018, 8.528], [4.027, -0.005, 9.967], [4.027, 4.008, 9.967], [8.036, 4.007, 9.97], [8.036, -0.005, 9.97], [4.198, 2.001, 11.413], [4.205, 6.01, 11.421], [0.206, 6.01, 11.417], [0.182, 2.0, 11.424], [5.658, 3.998, 13.245], [5.658, 8.011, 13.247], [1.649, 4.001, 13.254], [1.649, 8.008, 13.255], [3.607, 1.994, 13.742], [3.609, 6.004, 13.754], [7.62, 1.995, 13.759], [7.613, 6.004, 13.744], [3.64, 8.01, 15.578], [3.64, 3.997, 15.579], [7.648, 8.002, 15.583], [7.648, 4.006, 15.584], [1.631, 1.994, 15.588], [1.621, 6.004, 15.593], [5.643, 6.004, 15.594], [5.634, 1.994, 15.586], [5.656, 4.0, 17.7], [5.656, 8.006, 17.701], [1.644, 3.999, 17.7], [1.645, 8.007, 17.701], [7.664, 6.003, 17.705], [7.662, 1.994, 17.658], [3.652, 6.003, 17.664], [3.653, 1.993, 17.661], [7.665, 3.989, 19.787], [7.666, 8.017, 19.789], [3.656, 3.992, 19.775], [3.656, 8.012, 19.779], [5.65, 6.003, 19.786], [5.657, 1.992, 19.769], [1.662, 6.003, 19.784], [1.656, 1.992, 19.768], [5.647, 3.983, 21.832], [5.648, 8.022, 21.837], [1.667, 3.984, 21.831], [1.666, 8.021, 21.836], [7.666, 6.005, 21.871], [7.668, 1.99, 21.886], [3.658, 6.001, 21.895], [3.657, 1.993, 21.913]]}}], "notes_on_the_results": {"notes": ["in cell 1 the two interfaces together are rich in the semiconductor's anions, as the search could choose among a face's endings and add atoms; a real contact with fewer to draw on could have another barrier", "the search could add or remove atoms at the chemical potentials given, as if from a reservoir, and the interface energy includes what that gained; had the two crystals been their only source, with pure elements left over, the same cells would give 1.20 J/m², or less if those elements reacted in turn", "the calculated gap is 0.2 to 0.4 eV narrower than the measured one"]}, "run_times": ["structure search with the learned potential PET-MAD, 2 runs (124 to 158 atoms): 836 to 1,090 s each on 16 vCPUs (AMD EPYC).", "r²SCAN relaxation in our DFT code (124 atoms): 199 s on 16 vCPUs (Intel Xeon).", "r²SCAN single point in our DFT code (124 atoms): 2,531 s on 16 vCPUs (Intel Xeon)."]}